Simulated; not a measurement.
{"step": "Ni(Me-amd)2* → Ni(Me-amd)* + Me-amd*", "covered_by": "N(CH3)2*, 4 in the cell, or 2.6 a nm²", "abbreviations": {"Me-amd": "N,N'-dimethylacetamidinate, C4H9N2"}, "face": "NiSi(111)", "about": "Part of a network of reactions for the thermal atomic layer deposition of NiSi on itself. The slab was cut from the crystal at rev-vdW-DF2's lattice (a = 5.156, b = 3.364, c = 5.600 Å), and is 8.2 Å thick, with its lowest 57% of atoms held and Ni and Si outermost. In rev-vdW-DF2 it had the lowest surface energy, by only 1 to 3%, of 39 endings of 9 low-index faces that aren't polar, each in its smallest cell, at chemical potentials midway between those of the film's equilibria with its two neighbouring solids. In rev-vdW-DF2's tests of this slab with Cl, CO and an adatom, a finer k-mesh than the energies' moved an energy of adsorption by up to 0.01 eV (0.8%), a wider cell (where the site was the same) by 0.009 eV (0.7%), and more held layers by 0.03 eV (2.3%), where the percentages are of those energies' mean size.", "method": "Plane-wave PAW DFT in our DFT code. rev-vdW-DF2 made the structures and vibrations, from starts that learned potentials proposed, and r²SCAN+rVV10, optB88-vdW and RPBE are single points on those structures. optB88-vdW is close kin to rev-vdW-DF2, so their agreement shows little. RPBE has no dispersion, so it binds large fragments too weakly, to the slab and to each other. A star marks what is adsorbed. Energies are electronic, with no zero-point energy unless they say so. PET-MAD ran with D3 dispersion. The slab is Ni56Si64, with its lowest 68 atoms held, in a cell of 1.54 nm² by 27.5 Å, with a dipole correction. Its k-mesh is 2×2 shifted for structures and 3×3 shifted for energies, which are extrapolated from a Gaussian smearing of 0.2 eV. Each energy had a search for lower electronic states. rev-vdW-DF2's also tested for a magnet, and the other methods have spin only where it found one. In a bond or a structure the slab's atoms are marked (s) and the layer's (l), and z is from the slab's highest atom under the layer alone. Atoms count as bonded within 1.22 times the sum of their covalent radii plus 0.1 Å, and hollows of different stacking aren't told apart. Wavenumbers are with the slab held still, so by the reduced mass the stretch of a bond to one of its atoms is too low, by up to about half where that atom is much the lighter. The layer is held still too, so the stretch of a heavy atom's bond to one of its light atoms can be several times too low. The layer's copies are spectators, and whatever the equation names is added to them. Every structure has that same count, which stay whole on the slab but are arranged anew, and its energy is taken against the layer alone, as its own search arranged it, which needn't be the lowest way. What is added can squeeze the spectators into the rest of a small cell, which can cost more than on a wide face at this coverage. Only a metal atom that is added, bare or in a complex, may bond to spectators, and not if one of its ligands is their like. Any other bond to one counts as another species, and so as another step. Whether such a layer would form, or last at a process's temperature, isn't tested here. Each reactant and product is at its lowest found, in a cell of its own with the whole layer. But Ni(Me-amd)2* was sought by landing the free molecule, so a lower form may lie behind a barrier. A path may pass through such a form, and the values still count from the given one.", "the_layer_alone_in_rev-vdW-DF2": {"copies_by_their_bonds": {"N to 1 Si": 4}}, "search": "The learned potential PET-MAD began 32 scans, tried tops in 112 further arrangements of the spectators, and refined the lowest. DFT tried 2 of its lowest paths, and a lower one may exist. Moves between sites, of the spectators too, are taken to be faster than the step.", "known_errors": ["Against 15 barriers of small molecules on Ru, Rh, Ir and NiAl, derived from measurements (three are those of functionals that match molecular beams, one of them RPBE), the mean absolute error was 0.41 eV (46% of the mean size) in rev-vdW-DF2, 0.50 (55%) in r²SCAN+rVV10, 0.35 (39%) in optB88-vdW and 0.16 (18%) in RPBE. On average rev-vdW-DF2 put the 7 from the gas 0.56 eV (77%) too low, the 5 splittings on the surface 0.29 eV (31%) too low and the 3 recombinations 0.28 eV (22%) too high. In rev-vdW-DF2, 29 differences between them of over 0.2 eV (0.87 on average) were 58% off, and 86% had the right sign. So rev-vdW-DF2 missed our pass mark (0.2 eV and 25%, with differences under 50% off and 85% right in sign). RPBE met it. Trends between faces are barely tested. No measured case had a halogen, a precursor or a large ligand, or was on Mo or a silicide.", "In all 26 whole reactions that were checked against tabulated enthalpies (of metal halides, carbonyls and RuO₄), all four methods put the way from the gaseous precursor to the film too far uphill, by a mean 1.6 to 1.9 eV a molecule (47% to 57% of the mean size). Their spread doesn't show this error, and how it's shared among the steps is unknown.", "That check is of clean faces. Among spectators only two values were checked, water's binding among O on Ru and CO's barrier to burning among O on Rh (with 0.44 of a layer, against the measured 0.5), and the mean absolute error was 0.18 eV (20% of the mean size) in rev-vdW-DF2, 0.33 (37%) in r²SCAN+rVV10, 0.18 (21%) in optB88-vdW and 0.27 (30%) in RPBE. These are too few for a pass.", "A lower arrangement may exist. A fragment that is no step's reactant has seldom had such a start.", "Of 161 random states and tops on covered faces, a search twice as long from another seed found one lower by over 0.1 eV for 29 (18%), by 1.12 eV at most, and only a higher one for 25. It found one for 1 of the 2 that had none.", "In 14 random cases with no spin in the narrower cells, VASP's r²SCAN+rVV10 gave the saddles' heights over their two ends within 0.008 eV of this program's on average (1.0% of their mean size), and 0.04 eV at worst."], "outcome": "On the lowest proposed path DFT found no saddle, and its start relaxed straight to the products. The top is no stationary point: DFT relaxed it with its reacting coordinates held where PET-MAD's path was highest, and with springs on any other bond within the adsorbate that was about to part.", "entrance": "PET-MAD pressed the molecule through the layer onto the slab and lifted it off in several ways, and DFT relaxed only the highest point of the lowest one or two, with the height of its centre held and springs that keep its bonds from stretching far, which can raise it. A point whose layer then moved by over 0.8 Å is passed over, so the easiest way in may be lower. It lay 5.5 Å from the slab, and at -0.18 eV against the free molecule in rev-vdW-DF2. So no clear barrier over the gas was seen, but the potential may hide one further in. The layer moved by up to 0.5 Å in that relaxation, so a point further in may lie higher.", "in_rev-vdW-DF2": {"apart": {"Ni(Me-amd)2*": "Ni to 2 Ni and 3 Si; N to 1 Ni; N to 1 Si (×2)"}, "along_the_path": {"top": {"eV_against_the_top_on_the_structures_mesh": 0.0, "parting_Ni1–N21_Å": 2.78, "bonded": "Ni to 1 Ni and 3 Si; N to 1 Si (×2); N to 1 Ni"}, "after": {"eV_against_the_top_on_the_structures_mesh": -0.08, "parting_Ni1–N21_Å": 2.87, "bonded": "Ni to 2 Ni and 3 Si; N to 1 Si (×2); N to 1 Ni"}}, "at_the_top": {"bonds_to_the_slab_Å": {"Ni1–Si(s)": [2.16, 2.16, 2.65], "Ni1–Ni(s)": [2.49], "N12–Si(s)": [1.84], "N21–Si(s)": [1.84], "N27–Ni(s)": [1.98]}, "own_bonds_Å": {"Ni1–N6": 1.93, "C2–N6": 1.46, "N6–C7": 1.32, "C7–C8": 1.51, "C7–N12": 1.36, "N12–C13": 1.46, "C17–N21": 1.45, "N21–C22": 1.35, "C22–C23": 1.51, "C22–N27": 1.32, "N27–C28": 1.45}, "bader_charge_e": -1.54, "bader_charges_e": {"Ni1": -0.16, "C2": 0.34, "N6": -1.1, "C7": 1.01, "C8": 0.01, "N12": -1.38, "C13": 0.34, "C17": 0.33, "N21": -1.41, "C22": 1.04, "C23": 0.02, "N27": -1.11, "C28": 0.34}, "work_function_eV": {"the_layer_alone": 3.89, "with_it": 3.04}, "wavenumbers_cm-1": "64i 23 90 100 101 117 137 153 154 162 169 176 191 200 217 229 243 251 253 266 277 285 300 302 331 375 378 393 446 535 547 554 561 631 633 817 821 969 977 997 1002 1033 1047 1070 1074 1092 1100 1113 1119 1139 1148 1177 1182 1340 1348 1358 1370 1383 1388 1403 1411 1412 1418 1425 1428 1435 1439 1443 1446 1453 1456 1458 1468 1530 1544 2882 2886 2910 2930 2930 2935 2936 2941 2964 2996 3006 3016 3017 3023 3031 3047 3058 3062", "to_the_nearest_spectators_Å": ["H10–H(l) 2.21", "H31–N(l) 2.49", "C17–H(l) 2.53"], "structure_Å": "Ni1 0.00 0.00 0.65; C2 -0.39 0.94 3.40; H3 -0.87 0.36 4.21; H4 0.20 1.75 3.87; H5 -1.18 1.41 2.80; N6 0.43 0.11 2.53; C7 1.42 -0.59 3.04; C8 1.72 -0.62 4.52; H9 1.34 0.28 5.02; H10 2.79 -0.70 4.71; H11 1.24 -1.49 4.99; N12 2.19 -1.34 2.21; C13 3.28 -2.16 2.72; H14 2.95 -2.83 3.52; H15 3.66 -2.78 1.89; H16 4.12 -1.55 3.09; C17 -3.02 -0.82 2.24; H18 -2.79 -0.56 3.28; H19 -4.01 -1.31 2.19; H20 -3.06 0.11 1.67; N21 -2.00 -1.66 1.64; C22 -1.27 -2.52 2.40; C23 -1.61 -2.71 3.85; H24 -2.66 -2.50 4.06; H25 -1.40 -3.74 4.17; H26 -1.00 -2.04 4.48; N27 -0.26 -3.15 1.84; C28 0.48 -4.13 2.61; H29 0.84 -3.72 3.57; H30 -0.14 -5.03 2.83; H31 1.34 -4.47 2.03; Ni(s) -0.31 -0.65 -1.74; Si(s) -1.47 1.04 -0.54; Si(s) -1.81 -1.75 -0.18; Si(s) 1.78 -1.20 0.42; Ni(s) 0.16 -2.93 -0.08; H(l) 4.05 0.68 3.54; N(l) 2.48 -6.67 1.77; H(l) -5.08 0.64 2.35"}}, "notes": ["Where a top lies below the reactants or the products, the barrier is only the rise to the higher of those.", "In RPBE the reactant lies above the free molecule at this structure, so barriers and rates from that state mean little there."], "notes_on_the_results": {"doubts": ["Ni(Me-amd)2*, with the layer, moves an atom of the slab by about 0.92 Å, so it doesn't simply lie on the face as that was cut.", "The top, with the layer, moves an atom of the slab by about 0.84 Å, so it doesn't simply lie on the face as that was cut."]}, "run_times": ["a search for a fragment's layers with the learned potential PET-MAD (228 atoms): 10,190 s on 16 vCPUs (Intel Xeon).", "anneals by molecular dynamics, and relaxations with a learned potential, and not DFT (156 atoms): 132 s on one shared H100.", "relaxations with a learned potential, and not DFT (156 atoms): 4 s on one shared H100.", "rev-vdW-DF2 relaxation of a slab in our DFT code, 5 runs (156 atoms): 321 to 1,097 s each on 16 vCPUs (AMD EPYC, Intel Xeon).", "rev-vdW-DF2 single point on a slab in our DFT code, with a search for lower electronic states, 4 runs (156 to 187 atoms): 68 to 1,991 s each on 16 vCPUs (AMD EPYC, Intel Xeon).", "a search for a fragment's poses with the learned potential PET-MAD (151 atoms): 2,340 s on 16 vCPUs (Intel Xeon).", "a search for a step's saddles with the learned potential PET-MAD, 2 runs (151 to 187 atoms): 2,263 to 3,745 s each on 16 vCPUs (AMD EPYC, Intel Xeon).", "a search for a fragment's poses among spectators with the learned potential PET-MAD (187 atoms): 3,908 s on 16 vCPUs (Intel Xeon).", "rev-vdW-DF2 search for a saddle and its ends in our DFT code, with the learned potential PET-MAD choosing the steps (187 atoms): 3,503 s on 16 vCPUs (AMD EPYC).", "r²SCAN+rVV10 single point on a slab in our DFT code, with a search for lower electronic states, 2 runs (156 to 187 atoms): 366 to 696 s each on 16 vCPUs (Intel Xeon).", "optB88-vdW single point on a slab in our DFT code, with a search for lower electronic states, 2 runs (156 to 187 atoms): 122 to 147 s each on 16 vCPUs (Intel Xeon).", "RPBE single point on a slab in our DFT code, with a search for lower electronic states, 2 runs (156 to 187 atoms): 94 to 186 s each on 16 vCPUs (Intel Xeon).", "rev-vdW-DF2 force constants of an adsorbate by finite differences in our DFT code, 6 runs (187 atoms): 1,178 to 4,289 s each on 16 vCPUs (AMD EPYC, Intel Xeon)."]}